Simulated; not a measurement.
{"formula": "NaGdFeH6", "space_group": "F-43m", "property": "relaxed structure and formation energy", "method": {"name": "r²SCAN", "program": "dft", "known_error": "On compounds other than oxides and halides in our tests, it missed measured formation enthalpies by 0.06 eV per atom and volumes by 1.6% on average. Its competing phases and elements may have used any of our builds. Put on one zero, their energies agreed within 0.13 meV per atom in nine of ten, but about one magnetic run in fifty ended in another state."}, "notes": ["A learned potential took the relaxation's first steps, and DFT finished it. No distortion of lower symmetry was looked for, except any that an order of spins or orbitals brings, so the crystal may be unstable against one.", "The hull is built from a list of measured and predicted phases of these elements, in the same method. Most of those were relaxed by a learned potential and then loosely by DFT, which in a few left the potential's cell as it was.", "In our tests the cohesive energies of 22 transition metals missed by 0.4 eV per atom on average, and a compound carries its elements' errors in proportion.", "The formation energy leaves out zero-point energy, which matters with so much hydrogen.", "Our list of phases has no other structure of this formula, so none was compared.", "The gap in r²SCAN is typically 20 to 30% too narrow, by our tests.", "r²SCAN can choose the wrong magnetic order, or give one to a crystal that really has none."], "structure": {"cell": {"a": 6.843}, "sites": [["Na", "4a", 0, 0, 0], ["Gd", "4b", 0.5, 0.5, 0.5], ["Fe", "4c", 0.25, 0.25, 0.25], ["H", "24g", 0.0184, 0.25, 0.25]], "relaxed_in": "r²SCAN", "before_relaxation": {"source": "a calculated one, made by putting other elements into a structure from the Materials Project or the Crystallography Open Database and relaxing it with the learned potential PET-OMat", "space_group": "F-43m", "cell": {"a": 6.887}, "sites": [["Na", "4a", 0, 0, 0], ["Gd", "4b", 0.5, 0.5, 0.5], ["Fe", "4c", 0.25, 0.25, 0.25], ["H", "24g", 0.0184, 0.25, 0.25]]}}, "values": {"formation_energy_eV_per_atom": -0.486, "energy_above_hull_meV_per_atom": 0, "cohesive_energy_eV_per_atom": 3.13, "band_gap_eV": 2.01, "gap_is_direct": false, "least_direct_gap_eV": 2.07, "density_g_per_cm3": 5.02, "volume_Å3_per_atom": 8.9, "magnetic_order": "ferromagnetic", "kind_of_order_is_decided_in_this_method": true, "net_moment_μB_per_formula_unit": 7.0, "dimensions_of_bonding": 3, "is_polar": false, "nearest_neighbours_Å": {"Fe–H": 1.58, "Gd–H": 2.42, "Na–H": 2.42}, "neighbours": {"Na": "12 H at 2.42 Å [NaH₁₂ cuboctahedron]", "Gd": "12 H at 2.42 Å and 4 Fe at 2.96 Å [GdH₁₂ cuboctahedron]", "Fe": "6 H at 1.58 Å, 4 Na at 2.96 Å and 4 Gd at 2.96 Å [FeH₆ octahedron]", "H": "1 Fe at 1.58 Å, 2 Na at 2.42 Å and 2 Gd at 2.42 Å"}, "shortest_distances_of_other_pairs_Å": {"Na–Gd": 3.42}, "lowest_mixture_of_other_formulas": [{"formula": "GdH3", "space_group": "P-3c1", "share_of_atoms": 0.444, "formation_energy_eV_per_atom": -0.674, "structure_is_from": "the Materials Project"}, {"formula": "Na3FeH7", "space_group": "P4_2/mnm", "share_of_atoms": 0.407, "formation_energy_eV_per_atom": -0.223, "structure_is_from": "OQMD"}, {"formula": "Fe", "share_of_atoms": 0.074}, {"formula": "H2", "share_of_atoms": 0.074}], "energy_above_that_mixture_meV_per_atom": -96}, "notes_on_the_results": {"notes": ["Through its 12 H, Na shares faces with 6 Gd and 4 Fe, and corners with 12 Na. Through its 12 H, Gd shares faces with 6 Na and 4 Fe, and corners with 12 Gd. Through its 6 H, Fe shares faces with 4 Na and 4 Gd.", "The formation energy is relative to bcc Na, ferromagnetic hcp Gd, ferromagnetic bcc Fe and H₂ molecules.", "The band gap is indirect, from Γ to X. Both edges of the gap belong to the majority spin. The least direct gap within one spin lies at X."]}, "run_times": {"relaxation_and_ground_state": ["r²SCAN single point, 7 runs (spin-polarised): from 5 s (9 atoms, 5×5×5 k-mesh) to 19 s (36 atoms, 16 k-points, light settings) on 4 vCPUs, summing to 76 s.", "r²SCAN single point, 2 runs (spin-polarised): 11 s (18 atoms, 256 k-points) and 16 s (36 atoms, 128 k-points) on 16 vCPUs (AMD EPYC).", "r²SCAN relaxation (9 atoms, 5×5×5 k-mesh, spin-polarised, 5 steps): 21 s on 4 vCPUs (Intel Xeon).", "r²SCAN single point with band energies, 3 runs (9 atoms, 8×8×8 k-mesh, spin-polarised): from 10 s (bands at 11 k-points) to 12 s (bands at 47 k-points) on 4 vCPUs, summing to 33 s.", "Together these used 16 vCPU-minutes."]}}